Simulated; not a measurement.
{"material": "amorphous SiO₂/largely crystalline HfO₂ with an oxide layer of 75% Ba and 25% Ti", "family": "dipole layers between amorphous silica and largely crystalline hafnia", "design": {"dopant": "Ba", "codopant": "Ti", "share": 25}, "added_cations_1e14_per_cm2": {"Ba": 5.44, "Ti": 1.81}, "method": "Learned potentials made this structure. NEP89 quenched the two films, and PET-MAD relaxed them, and then, with every mass set to 25 u, melted the middle of the stack at 5000 K, held it at 3200 K for 4.5 ps, cooled it to 1400 K in 9 ps and then to 100 K, and relaxed it. r²SCAN at 500 eV (PAW, Γ point, dipole correction) then relaxed it for up to 12 steps, towards 0.12 eV/Å. Atoms tagged 0 stayed where the potentials put them, and those tagged 2 moved as one body. The undoped stacks' and crystalline oxides' values were calculated beforehand in the DFT code, with the same PAW files. A threshold shift is the vacuum step of a blank, which is the same stack with a layer of HfO₂, less this stack's.", "check_against_measurements": "This method missed its check: for six elements, differences between mean shifts were 0.32 V off, where 0.25 was allowed and predicting no change gives 0.44. That supports a large change's direction, and not its size. The other quantities are unchecked. No measured shift was compared for Ba. Measured with Ti alone, in other stacks: about +0.25 V for 1 nm of its oxide (Maeng et al., Applied Physics Letters 96, 082905, 2010).", "limits": "There is no silicon channel, gate metal or fixed charge, and the layer was put at the interface by hand. The potentials have no explicit long-range electrostatics. PET-MAD's energies favour large dipoles more than r²SCAN's do, so it probably exaggerates differences between layers. The slab's free faces can set its gap. The melt's height is fixed by an assumed volume for each oxide, which the added thickness mostly repeats.", "note": "This is one small glass. Its step scatters from glass to glass by 0.6 to 1.2 V, depending on the layer, so only the mean of many is a prediction. A state's shares are as the DFT code divides it among the atoms, and another division would give other shares.", "zero_of_the_shifts": "The blank only adds HfO₂ to HfO₂, which should shift nothing, yet its vacuum step lies 0.26 ± 0.05 V from that of the stack with no layer, for an unknown cause. So the zero of these shifts is unsure by about that much, and those from the blank were mostly more negative than the measured ones.", "threshold_shift_of_all_cells_V": {"mean": -1.033, "standard_error": 0.081, "cells": 127, "mean_from_the_stack_with_no_layer": -0.768}, "r2SCAN": {"vacuum_step_hafnia_less_silica_eV": -1.212, "slab_gap_eV": 3.869, "highest_filled_state_shares": {"O": 0.93, "Si": 0.01, "Hf": 0.04, "Ti": 0.0, "Ba": 0.02}, "lowest_empty_state_shares": {"O": 0.32, "Si": 0.0, "Hf": 0.09, "Ti": 0.54, "Ba": 0.05}, "threshold_shift_V": 0.296, "largest_force_left_eV_per_angstrom": 0.855, "dopants": {"Ba": {"effective_coordination_number": 5.61, "oxygen_bond_angstrom": 2.727, "share_of_its_oxygens_on_Si": 0.48, "share_of_its_oxygens_on_Hf": 0.43}, "Ti": {"effective_coordination_number": 3.85, "oxygen_bond_angstrom": 1.852, "share_of_its_oxygens_on_Si": 0.0, "share_of_its_oxygens_on_Hf": 0.78}}, "Si_O_Si_bridges": 45, "oxygens_on_one_Si": 6, "O_O_bonds": 0}, "structure_from_the_learned_potentials": {"cell_angstrom": [10.5, 10.5, 30.0], "elements": "O O O O O O O O O O Si O O Si O Si O Si Si Si O O Si O Si Si O O O O O O O O O Si Si Si Si O O O O Si Si Si Si O O O O O O Si O Si Si Si O Si Si O O O Si O O O O O O O O O Hf O O Hf O O O O Hf Hf O Hf Hf O O O O O O O Hf Hf Hf O O O Hf O O O O Hf O O O O O Hf Hf O O O O Hf O O O Hf Hf O O Hf Hf O O O Hf O Hf O O Hf Hf O Hf O Hf O O O O Ti Ba O O Ba Ba O Ti Ba O O O O O Ba O Ba", "tags": "111111010110011001101100110001111110100000001100101011010100010101000000212212122222111121121111122112211112221212222211212122112222211111212211111111111111111111", "positions_angstrom": [[1.757, 4.833, 11.734], [2.746, 7.23, 12.28], [9.063, 9.773, 10.883], [0.879, 0.487, 10.506], [9.713, 5.128, 11.428], [0.046, 4.256, 13.784], [4.453, 9.65, 6.984], [9.931, 8.245, 12.853], [8.537, 1.467, 6.536], [8.532, 7.219, 10.601], [3.079, 5.712, 11.844], [7.376, 3.233, 5.223], [0.946, 4.693, 7.225], [5.607, 4.472, 13.139], [5.816, 0.567, 10.994], [6.876, 3.673, 9.146], [5.668, 2.308, 6.748], [5.979, 1.562, 12.339], [1.397, 2.059, 10.54], [7.638, 4.477, 6.264], [7.503, 4.754, 10.162], [7.042, 2.108, 9.505], [7.037, 1.801, 6.008], [3.736, 7.984, 9.044], [2.978, 0.956, 12.771], [10.168, 10.206, 9.759], [4.227, 7.091, 6.637], [0.634, 2.072, 6.816], [2.06, 8.692, 7.118], [7.408, 8.38, 12.594], [4.065, 5.032, 12.943], [3.829, 5.729, 10.397], [7.228, 1.196, 13.238], [0.27, 2.744, 11.525], [6.483, 5.915, 12.842], [10.15, 5.696, 7.248], [6.086, 7.476, 12.413], [1.544, 3.213, 7.554], [5.978, 0.838, 9.395], [6.539, 0.26, 5.631], [0.088, 8.867, 8.95], [5.784, 6.479, 8.613], [7.687, 3.846, 7.762], [4.573, 2.698, 7.874], [3.309, 8.427, 13.249], [4.716, 6.911, 9.744], [0.469, 8.68, 7.368], [9.09, 5.178, 6.123], [5.559, 7.615, 10.911], [5.279, 3.87, 8.788], [2.804, 8.324, 14.741], [10.352, 9.984, 6.592], [2.765, 1.85, 11.378], [8.825, 8.34, 11.735], [9.738, 0.863, 8.723], [0.327, 4.249, 12.224], [5.798, 6.813, 7.006], [8.838, 5.689, 10.203], [4.536, 1.378, 8.83], [9.944, 0.983, 7.122], [3.575, 8.362, 7.454], [3.037, 9.833, 12.485], [6.461, 5.6, 6.177], [4.546, 1.315, 13.165], [6.073, 9.755, 6.848], [5.918, 3.235, 12.101], [9.519, 5.755, 8.742], [6.605, 8.215, 6.696], [3.15, 3.108, 7.213], [6.627, 10.364, 8.263], [1.504, 2.949, 9.142], [10.481, 7.232, 6.851], [4.718, 1.367, 22.96], [2.752, 6.744, 17.304], [1.215, 8.088, 24.349], [1.213, 9.342, 22.766], [8.227, 7.569, 19.158], [6.464, 5.504, 23.249], [6.341, 2.73, 20.528], [1.218, 6.617, 22.962], [6.464, 4.129, 24.719], [8.211, 9.344, 22.766], [9.965, 5.505, 23.249], [4.717, 2.836, 24.351], [6.924, 0.315, 17.062], [1.274, 3.838, 20.596], [10.048, 1.227, 19.429], [10.019, 2.684, 20.939], [8.214, 6.62, 22.959], [9.947, 5.197, 21.152], [3.18, 2.767, 20.331], [1.218, 4.091, 22.769], [6.412, 7.991, 20.91], [6.568, 0.014, 20.979], [2.902, 6.531, 19.206], [1.234, 9.081, 20.674], [2.83, 1.188, 19.073], [2.967, 1.689, 24.777], [2.964, 4.13, 24.728], [4.741, 0.309, 19.127], [8.234, 3.704, 20.694], [9.96, 1.69, 24.776], [2.967, 6.94, 24.777], [6.503, 5.265, 21.064], [1.234, 10.383, 19.09], [6.368, 6.566, 19.355], [8.39, 10.267, 19.077], [6.464, 9.38, 24.725], [8.215, 1.372, 22.951], [4.715, 6.619, 22.958], [2.945, 10.489, 21.076], [9.962, 0.254, 23.25], [4.734, 4.005, 20.691], [6.464, 6.938, 24.776], [9.965, 6.94, 24.775], [4.721, 9.343, 22.764], [4.712, 4.092, 22.768], [2.964, 0.254, 23.249], [1.142, 5.226, 19.173], [9.991, 10.484, 21.091], [1.214, 1.367, 22.966], [4.729, 9.235, 20.554], [4.716, 8.088, 24.349], [2.986, 8.004, 20.678], [2.965, 9.381, 24.718], [8.215, 2.838, 24.345], [6.633, 1.22, 19.018], [8.351, 4.992, 19.14], [8.215, 4.096, 22.763], [6.47, 1.687, 24.774], [8.214, 8.089, 24.35], [9.963, 4.132, 24.721], [6.467, 0.252, 23.249], [2.92, 5.192, 21.138], [2.943, 1.432, 17.159], [9.947, 6.506, 19.614], [8.17, 9.014, 20.712], [8.401, 2.377, 19.046], [1.215, 2.84, 24.354], [6.221, 2.86, 17.776], [2.966, 5.502, 23.254], [9.96, 9.381, 24.722], [4.838, 7.848, 18.959], [9.19, 8.712, 16.204], [8.834, 4.188, 16.377], [8.584, 10.075, 17.156], [5.165, 1.692, 15.709], [6.668, 5.836, 17.368], [1.09, 2.478, 18.979], [0.869, 2.879, 16.183], [1.426, 8.988, 16.692], [0.98, 7.743, 19.076], [7.547, 4.217, 17.539], [9.721, 0.593, 13.234], [9.922, 0.807, 17.143], [1.884, 1.298, 13.888], [5.775, 4.134, 14.681], [4.63, 5.272, 19.166], [9.946, 7.925, 21.055], [4.588, 6.409, 15.782], [4.953, 8.06, 13.414], [8.965, 6.272, 14.603]]}, "structure_after_r2SCAN": {"cell_angstrom": [10.5, 10.5, 30.0], "elements": "O O O O O O O O O O Si O O Si O Si O Si Si Si O O Si O Si Si O O O O O O O O O Si Si Si Si O O O O Si Si Si Si O O O O O O Si O Si Si Si O Si Si O O O Si O O O O O O O O O Hf O O Hf O O O O Hf Hf O Hf Hf O O O O O O O Hf Hf Hf O O O Hf O O O O Hf O O O O O Hf Hf O O O O Hf O O O Hf Hf O O Hf Hf O O O Hf O Hf O O Hf Hf O Hf O Hf O O O O Ti Ba O O Ba Ba O Ti Ba O O O O O Ba O Ba", "tags": "111111010110011001101100110001111110100000001100101011010100010101000000212212122222111121121111122112211112221212222211212122112222211111212211111111111111111111", "positions_angstrom": [[1.748, 4.949, 11.199], [2.799, 7.191, 12.092], [8.973, 9.81, 10.822], [0.836, 0.499, 10.538], [9.689, 5.115, 11.402], [0.644, 4.602, 13.611], [4.453, 9.65, 6.984], [10.005, 8.376, 12.697], [8.537, 1.467, 6.536], [8.493, 7.225, 10.594], [3.099, 5.658, 11.665], [7.376, 3.233, 5.223], [0.946, 4.693, 7.225], [5.476, 4.502, 12.999], [5.809, 0.564, 10.984], [6.876, 3.673, 9.146], [5.668, 2.308, 6.748], [6.004, 1.58, 12.297], [1.42, 2.058, 10.548], [7.638, 4.477, 6.264], [7.491, 4.76, 10.154], [7.041, 2.109, 9.505], [7.037, 1.801, 6.008], [3.736, 7.984, 9.044], [3.096, 0.913, 12.756], [10.14, 10.206, 9.762], [4.227, 7.091, 6.637], [0.634, 2.072, 6.816], [2.06, 8.692, 7.118], [7.407, 8.393, 12.626], [3.856, 4.837, 12.838], [4.079, 5.704, 10.386], [7.303, 1.281, 13.154], [0.353, 2.787, 11.559], [6.233, 5.957, 12.604], [10.15, 5.696, 7.248], [6.047, 7.556, 12.346], [1.544, 3.213, 7.554], [5.978, 0.838, 9.395], [6.539, 0.26, 5.631], [0.088, 8.867, 8.95], [5.784, 6.479, 8.613], [7.687, 3.846, 7.762], [4.573, 2.698, 7.874], [3.254, 8.365, 13.128], [4.788, 6.996, 9.744], [0.469, 8.68, 7.368], [9.09, 5.178, 6.123], [5.581, 7.87, 10.846], [5.279, 3.87, 8.788], [2.47, 8.192, 14.492], [10.352, 9.984, 6.592], [2.799, 1.822, 11.382], [8.772, 8.386, 11.694], [9.738, 0.863, 8.723], [0.476, 4.379, 12.038], [5.798, 6.813, 7.006], [8.82, 5.698, 10.195], [4.536, 1.378, 8.83], [9.944, 0.983, 7.122], [3.575, 8.362, 7.454], [3.067, 9.81, 12.399], [6.461, 5.6, 6.177], [4.631, 1.281, 13.204], [6.073, 9.755, 6.848], [5.857, 3.237, 12.025], [9.519, 5.755, 8.742], [6.605, 8.215, 6.696], [3.15, 3.108, 7.213], [6.627, 10.364, 8.263], [1.504, 2.949, 9.142], [10.481, 7.232, 6.851], [5.978, 2.378, 22.698], [4.095, 7.929, 17.064], [2.475, 9.099, 24.088], [2.473, 10.353, 22.505], [9.542, 8.739, 18.703], [7.724, 6.514, 22.988], [7.592, 3.762, 20.241], [2.478, 7.627, 22.7], [7.724, 5.14, 24.458], [9.471, 10.355, 22.505], [11.225, 6.516, 22.988], [5.977, 3.847, 24.09], [8.219, 1.072, 16.877], [2.533, 4.849, 20.296], [11.27, 2.216, 19.15], [11.263, 3.71, 20.638], [9.474, 7.63, 22.698], [11.215, 6.212, 20.887], [4.458, 3.813, 20.001], [2.478, 5.102, 22.508], [7.739, 8.966, 20.619], [7.753, 1.006, 20.797], [4.16, 7.596, 18.939], [2.472, 10.083, 20.429], [4.042, 2.128, 18.842], [4.227, 2.7, 24.515], [4.224, 5.141, 24.466], [6.009, 1.3, 18.86], [9.509, 4.764, 20.437], [11.22, 2.701, 24.515], [4.227, 7.951, 24.516], [7.758, 6.292, 20.778], [2.436, 11.366, 18.89], [7.668, 7.557, 19.027], [9.528, 11.41, 19.01], [7.724, 10.391, 24.463], [9.475, 2.383, 22.689], [5.975, 7.63, 22.696], [4.197, 11.514, 20.787], [11.222, 1.265, 22.989], [5.976, 5.043, 20.412], [7.724, 7.948, 24.515], [11.225, 7.951, 24.514], [5.981, 10.354, 22.503], [5.972, 5.102, 22.507], [4.224, 1.265, 22.988], [2.399, 6.25, 18.891], [11.26, 11.492, 20.853], [2.474, 2.378, 22.705], [6.02, 10.231, 20.299], [5.976, 9.099, 24.088], [4.259, 9.034, 20.421], [4.225, 10.392, 24.457], [9.475, 3.849, 24.084], [7.854, 2.209, 18.819], [9.616, 6.078, 18.902], [9.475, 5.107, 22.502], [7.73, 2.698, 24.512], [9.474, 9.099, 24.089], [11.223, 5.142, 24.459], [7.727, 1.262, 22.987], [4.186, 6.21, 20.86], [4.035, 1.987, 16.897], [11.2, 7.539, 19.34], [9.426, 10.043, 20.478], [9.626, 3.487, 18.723], [2.475, 3.851, 24.092], [7.395, 3.699, 17.45], [4.226, 6.513, 22.992], [11.22, 10.392, 24.46], [6.155, 8.874, 18.717], [10.262, 9.627, 15.756], [10.037, 4.804, 16.173], [9.75, 10.701, 17.092], [6.238, 2.008, 15.584], [7.987, 6.653, 17.106], [2.354, 3.443, 18.716], [1.875, 3.357, 15.598], [2.71, 10.08, 16.388], [2.24, 8.761, 18.826], [8.82, 4.953, 17.393], [9.875, 0.578, 13.347], [11.08, 1.486, 17.044], [2.051, 1.246, 13.939], [5.747, 4.28, 14.559], [5.892, 6.287, 18.844], [11.172, 8.917, 20.785], [5.732, 6.658, 15.775], [4.904, 8.073, 13.4], [10.435, 7.026, 14.779]]}, "run_times": ["melt and quench of 2 cells with the learned potential PET-MAD, 64 runs (162 atoms): 2,388 to 5,431 s each on 4 vCPUs (AMD EPYC, Intel Xeon).", "r²SCAN relaxation, 127 runs (162 atoms): 102 to 823 s each on 16 vCPUs (AMD EPYC, Intel Xeon).", "HSE06 single point, 4 runs (162 atoms): 502 to 1,070 s each on 16 vCPUs (AMD EPYC, Intel Xeon)."]}